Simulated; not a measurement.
{"defect": "a vacancy of O", "passivant": "S", "place": "0.3 Å into the amorphous HfO₂ from interface 1, the upper (001) face of Si under HfO₂", "stack": "HfO₂ on Si(001)", "series": ["the passivants of one O vacancy (at O105, a vacancy of O) in a stack of HfO₂ on Si(001), by the passivant"], "model": "The clean cell has 237 atoms and is 10.9 × 10.9 Å in the plane. It repeats 17 Å of Si and 14 Å of amorphous HfO₂, with no vacuum. The cell is a periodic stack of 17 Å of Si(001), at its own r²SCAN lattice in the plane, and 14 Å of amorphous HfO₂, of about 10.0 g/cm³. The channel's two faces have 24 Si–O and 4 Si–H bonds, and 2 Si–Si between their own atoms. The film has just enough oxygen to close every shell. The learned potentials NEP89 and PET-MAD melted the film and cooled it over about 160 ps, with restraints that kept the faces' chosen bonds, the layers and a small dipole, and kept it from crystallising. It was chosen from several such quenches for a clean gap and a weak field in the channel, in r²SCAN. r²SCAN made and undid 24 defects in it, to let it settle, and relaxed its atoms and its period. A real interface has many local structures, and this is only one model.", "method": "Plane-wave PAW DFT in our DFT code, with waves that fade out about a cutoff of 510 eV and end at 561, the one k-point (¼, ¼, ¼) and 0.01 eV of Gaussian smearing. The meta-GGA r²SCAN and the screened hybrid HSE06 each relaxed all the atoms, at a fixed lattice. The learned potential PET-MAD, which knows no charge, relaxed 52 starts of the bare defect and 50 with the passivant, and proposed their forms. Rough neutral single points, and then the relaxed states' orbitals, suggested which charges could be stable with the Fermi level between about -1.6 and 2.7 eV on HSE06's scale below. No charge past ±4 was tried, nor past ±2 in a cell that differs from the clean one only by an O atom or an added H. r²SCAN relaxed the likeliest forms, and any that were built by rule, with the charge +2, +1, 0, −1 or −2 when bare and +2, +1 or 0 with the passivant. In each charge that the bare defect or the passivated one held, it also relaxed any new form among the lowest two that another learned potential found from those forms and 32 or more distortions. For the bare and the passivated defect that search had two rounds, whose starts and forms are counted together, repeats included. The second had more and other distortions, and handed up to twice as many forms to r²SCAN. In the end each charge's Gaussian was moved across the layers from the defect's centre, by its fitted dipole over that charge and by 4 Å at most. The dipole was fitted again there, and that correction is the one used unless it gave a lower energy. The forms were then ranked again. HSE06 relaxed the lowest of them, and further starts. Each charge's lowest state was then solved again with a free spin and a search for lower electronic states. A charge counts only if it stays at the defect, and its periodic images are removed by this study's own solution of Komsa and Pasquarello's model for layered dielectrics. The single points are only of the charges that HSE06 holds. So small a cell can't show a shallow level. A layer's band edges are calculated apart, in the same functional on a k-mesh, and lined up by the potential at its inner atoms. They are the bulk material's, and lack a thin layer's confinement, though a monolayer's are those of the lone sheet. A crystal's have r²SCAN's shift from spin–orbit coupling, which nothing else has, and a glass's lie in the tails of its bands. No energy has vibrations or temperature.", "known_errors": "Against 10 measured activation energies of H₂'s reaction with dangling bonds and of the H's loss, with zero-point terms, HSE06 was 0.35 eV off on average (16% of their size). That missed our marks, but beat predicting no change between like cases. The others' mean misses were: HISS 0.36 eV (17%), r²SCAN 0.39 eV (18%). At the Si and Ge of a channel, its barriers counted from H₂ in the gas were on average 0.33 eV too low (21%), and its energies to free an H atom 0.48 eV too high (18%). Some of the measured barriers count from H₂ dissolved in the oxide, which could move that first error by 0.1 eV (6%) either way. Those are all in Si, SiGe, SiC or SiO₂, and no other material's, passivant's or step's energy was checked. r²SCAN's anharmonic X–H stretches were on average 2.6% from 12 measured ones, some of them on free surfaces. That failed our check, as it did no better between like cases than predicting no change. Against 10 measured levels of dangling bonds at Si and SiC under SiO₂, HSE06 was 0.58 eV off on average (28% of the gap). That failed our check, as it did no better between like cases than predicting no change. On Si its +1/0 levels were on average 0.31 eV too low (28%), and its 0/−1 levels 0.13 eV too high (12%). On SiC those of a C adatom over a second-layer C, which may not be the measured centre, were 2.01 eV too high (62%). Against 46 measured levels of main-group defects in bulk crystals, placed in the middle of such stacks' channels, HSE06 gave a value for 43, and was 0.13 eV off on average (7% of the gap). That missed our marks, but beat predicting no change between like cases. Against 24 measured levels of transition metals placed likewise, HSE06 was 0.18 eV off on average (13% of the gap). That passed our check. Against 9 measured levels in insulators, which are less surely assigned, HSE06 gave a value for 7, and was 0.54 eV off on average (8% of the insulator's calculated gap), mostly too low. That missed our marks, but beat predicting no change between like cases. Against 36 measured valence offsets at insulators, HSE06 was 0.73 eV off on average (36% of their size), mostly too low. That missed our marks, but beat predicting no change between like cases. HSE06's isotropic hyperfine couplings were a median of 22% from 9 measured ones. That missed our marks, but beat predicting no change between like cases. This stack's HSE06 barrier for holes from Si into amorphous HfO₂, as a mean over its interfaces, is 0.20 eV (8%) under the median of 6 laboratories' measurements, which span 0.6 eV. This stack's HSE06 barrier for electrons from the valence edge of Si into amorphous HfO₂, as a mean over its interfaces, is 0.07 eV (2%) under one laboratory's measurement. A 4×4 k-mesh moved r²SCAN's formation energies of seven defects by up to 0.03 eV (about 1%) in a stack on Si that is 12 Å wide, and a Si vacancy's by 0.18 eV (about 5%) in one of 11 Å. The search for forms had one round unless the method says two, and it can miss a lower one, above all in a glass. After one round, a harder search put some charge over 0.1 eV lower in r²SCAN in 18 of 70 random defects, by 0.55 eV on average (19% of those formation energies) and up to 1.3. After two, a third round did so in 8 of 50 others, by 0.47 eV on average (23% of those formation energies) and up to 1.0. A state with fewer than two unpaired electrons had our DFT code's light search for lower electronic states, and its standard one lowered none of 180 such states. In 139 defects, VASP's r²SCAN levels on the same structures differed by 0.02 eV on average (0.8% of the first layer's HSE06 gap). In 73 cases drawn at random, a wider search from another seed found a passivated form over 0.1 eV lower in r²SCAN for 21, by up to 3.44 eV (74% of its binding energy). In 69 cases, VASP's r²SCAN binding energy on the same structures differed by 0.03 eV on average (0.5%).", "notes": ["Where a charge has rebonded, that goes into its binding and reaction energies too.", "Bare: In HSE06's charge 0 every held start rebonded, so that the defect left the site at which it was made, or spread into the glass. A level to a charge that stayed includes that rearrangement, which needn't be undone when the carrier returns.", "Bare: In r²SCAN charge 0 lies 0.18 eV lower, by its relaxation alone, once the defect has moved to a site nearby, which r²SCAN's values leave out and the other functionals' include. So its levels and U with that charge don't compare with theirs.", "Bare: In charge 0 the atoms ended in different forms in HSE06 and r²SCAN, so part of their difference is one of structure.", "Bare: No vacancy was annealed. An ionic glass can close up around an ionised one, so charge +2 may reach lower forms, which would raise its levels. In two bulk cells of amorphous IGZO, anneals gained 0.5 to 0.9 eV, though much of that may have been the glass's own ageing.", "Bare: The defect may have further levels in its own layer's wider gap, since a charge whose orbital lies in the bands of Si can't be kept on it here.", "Bare: At a level outside the gap of Si, one of the two charges would in time give its carrier to those bands. It stays at the defect here, since this thin cell's gap is wider or its own atoms hold it.", "With the passivant: In HSE06 these atoms have left their sites in the clean stack, by up to 1.9 Å: in charge +2, O214. The energies and levels of such a charge include that rearrangement.", "With the passivant: In charge +2 the atoms ended in different forms in HSE06 and r²SCAN, so part of their difference is one of structure.", "With the passivant: The defect may have further levels in its own layer's wider gap, since a charge whose orbital lies in the bands of Si can't be kept on it here.", "Bare: In a separate study of the same states, a cell of twice the area moved HSE06's level +1/0 by +0.16 eV (14% of the gap). So the levels aren't converged to better than that."], "conventions": "Edges, levels and orbitals count from each functional's own valence edge of Si, where that layer comes nearest to the bare defect. A built-in field makes that edge vary with depth, which moves any energy that changes the charge. A binding energy is what it takes to remove the passivant, and a reaction energy is negative where passivation gives energy off. A solid element has its r²SCAN structure, a dense k-mesh, and no spin unless it's Cr, Mn, Fe, Co or Ni. An energy at an edge or at mid-gap has the Fermi level there in Si, and each defect in its lowest held charge. Atoms keep their numbers in the clean stack, added ones follow those, and z runs across the layers. Each near atom is at its periodic image nearest the defect, so a bond may cross the cell's edge. An IAO charge is an atom's charge in our DFT code's intrinsic atomic orbitals.", "band_edges_eV": {"HSE06": {"Si": {"valence": 0.0, "conduction": 1.13}, "amorphous HfO₂": {"valence": -2.18, "conduction": 3.37}}, "HISS": {"Si": {"valence": 0.0, "conduction": 1.41}, "amorphous HfO₂": {"valence": -2.5, "conduction": 3.85}}, "TASK": {"Si": {"valence": 0.0, "conduction": 1.0}, "amorphous HfO₂": {"valence": -1.91, "conduction": 3.41}}, "r²SCAN": {"Si": {"valence": 0.0, "conduction": 0.76}, "amorphous HfO₂": {"valence": -1.67, "conduction": 2.77}}, "G₀W₀ from HSE06, in the bulk crystal, on HSE06's scale, with no like correction to the defect's levels": {"known_error": "G₀W₀'s edges aren't shown to be better than the hybrids'. It has no vertex terms or vibrations, its gap of Si is 1.41 eV, or 26% over the 1.12 measured at room temperature, and a start from r²SCAN made seven crystals' gaps 6 to 15% narrower.", "Si": {"valence": -0.55, "conduction": 0.86}}}, "binding_energy_eV": {"against a free S atom": {"with both in charge +2": {"HSE06": 5.83, "HISS": 5.96, "r²SCAN": 5.86}, "with both in charge +1": {"HSE06": 5.09, "HISS": 5.21, "r²SCAN": 5.2}, "with both in charge 0": {"HSE06": 4.5, "HISS": 4.59, "r²SCAN": 4.96}, "at the valence edge": {"HSE06": 5.4, "HISS": 5.85, "r²SCAN": 5.23}, "at mid-gap": {"HSE06": 4.5, "HISS": 4.59, "r²SCAN": 4.96}, "at the conduction edge": {"HSE06": 4.5, "HISS": 4.59, "r²SCAN": 4.96}}}, "reaction_energy_at_mid-gap_eV": {"exchanging atoms with orthorhombic S₈": {"HSE06": -1.65, "HISS": -1.9, "r²SCAN": -2.01}, "from H₂S, giving off H₂": {"HSE06": -1.23, "HISS": -1.4, "r²SCAN": -1.73}}, "effect on the gap of Si": {"bare, it is neutral across the gap; with the passivant, it has a deep level in the gap": ["HSE06", "HISS", "TASK", "r²SCAN"]}, "lowest_held_charges_as_the_Fermi_level_rises_through_that_gap": {"bare": {"HSE06": ["0"], "HISS": ["0"], "TASK": ["0"], "r²SCAN": ["0"]}, "passivated": {"HSE06": ["+2", "0"], "HISS": ["+2", "0"], "TASK": ["+2", "0"], "r²SCAN": ["+2", "0"]}}, "charge_transition_levels_eV": {"bare": {"+2/+1, which are never the lowest together in HSE06": {"HSE06": 0.12, "HISS": 0.26, "TASK": -0.2, "r²SCAN": -0.17}, "+2/0": {"HSE06": -0.21, "HISS": -0.06, "TASK": -0.49, "r²SCAN": -0.31}}, "passivated": {"+2/+1, which are never the lowest together in HSE06": {"r²SCAN": 0.49}, "+2/0": {"r²SCAN": 0.14}, "+1/0, which are never the lowest together in HSE06": {"HSE06": 0.05, "HISS": 0.24, "TASK": -0.33, "r²SCAN": -0.22}}}, "agreement_of_the_functionals": {"spread_of_the_binding_energy_at_mid-gap": "0.46 eV, or 10% of HSE06's binding energy", "all_give_the_reaction_with_the_elements_one_sign": true}, "bare_at_mid-gap_in_HSE06": [{"charge": "0", "net_spin_moment_mu_B": 0, "atoms": [{"atom": "Si98", "bonds_angstrom": {"O109": 1.679, "Si90": 2.353, "Si89": 2.359, "Si103": 2.395}, "bond_angles_degrees": [104.7, 105.0, 105.3, 110.4, 112.3, 117.9], "iao_charge": 0.48, "iao_charge_in_the_clean_stack": 1.03}, {"atom": "Si103", "bonds_angstrom": {"O114": 1.63, "Si93": 2.391, "Si98": 2.395, "Si92": 2.421}, "bond_angles_degrees": [98.1, 101.7, 106.1, 107.0, 117.3, 125.1], "iao_charge": 0.59, "iao_charge_in_the_clean_stack": 1.05}, {"atom": "Hf138", "bonds_angstrom": {"O144": 2.032, "O177": 2.081, "O114": 2.13, "O200": 2.203, "O226": 2.208, "O214": 2.248, "O109": 2.547, "O189": 2.594}, "iao_charge": 1.56, "iao_charge_in_the_clean_stack": 1.54}, {"atom": "O114", "bonds_angstrom": {"Si103": 1.63, "Hf138": 2.13}, "bond_angles_degrees": [136.5], "iao_charge": -0.89, "iao_charge_in_the_clean_stack": -0.88}, {"atom": "Hf154", "bonds_angstrom": {"O191": 1.977, "O173": 1.985, "O115": 2.003, "O192": 2.114, "O132": 2.185, "O112": 2.302}, "iao_charge": 1.55, "iao_charge_in_the_clean_stack": 1.58}, {"atom": "Hf163", "bonds_angstrom": {"O201": 1.965, "O199": 2.029, "O214": 2.109, "O177": 2.123, "O195": 2.188, "O191": 2.195}, "iao_charge": 1.58, "iao_charge_in_the_clean_stack": 1.58}], "distances_across_the_defect_angstrom": {"Si98–Si103": 2.39, "Si103–Hf138": 3.5, "Si98–Hf138": 3.64}, "new_bonds_angstrom": {"Si98–Si103": 2.39, "O114–Hf138": 2.13, "Hf179–O181": 2.61}, "broken_bonds_angstrom": {"O114–Hf154": 3.98, "O114–Hf163": 3.19}, "largest_move_of_a_host_atom_angstrom": {"within 5 Å": 1.47, "beyond": 0.36}, "included_correction_for_periodic_images_eV": 0.0}], "passivated_in_HSE06": [{"charge": "+2", "net_spin_moment_mu_B": 0, "atoms": [{"atom": "S238", "bonds_angstrom": {"Si98": 2.127, "Si103": 2.183, "Hf138": 2.673}, "bond_angles_degrees": [90.4, 118.7, 123.6], "iao_charge": -0.37}, {"atom": "Si90", "bonds_angstrom": {"O109": 1.67, "Si82": 2.327, "Si101": 2.364, "Si85": 2.43}, "bond_angles_degrees": [93.0, 103.9, 110.9, 111.7, 117.6, 120.4], "iao_charge_in_the_clean_stack": -0.19}, {"atom": "Si98", "bonds_angstrom": {"O109": 1.619, "O144": 1.638, "S238": 2.127, "Si89": 2.325}, "bond_angles_degrees": [90.8, 102.8, 103.4, 105.6, 125.2, 125.6], "iao_charge": 1.15, "iao_charge_in_the_clean_stack": 1.03}, {"atom": "O109", "bonds_angstrom": {"Si98": 1.619, "Si90": 1.67}, "bond_angles_degrees": [127.3], "iao_charge": -0.91}, {"atom": "Hf138", "bonds_angstrom": {"O177": 1.939, "O214": 1.995, "O226": 2.131, "O200": 2.243, "O189": 2.261, "O144": 2.403, "S238": 2.673}, "iao_charge": 1.44, "iao_charge_in_the_clean_stack": 1.54}, {"atom": "Hf141", "bonds_angstrom": {"O227": 1.977, "O144": 2.007, "O189": 2.07, "O164": 2.087, "O145": 2.127, "O108": 2.144}, "iao_charge": 1.53, "iao_charge_in_the_clean_stack": 1.53}, {"atom": "O128", "bonds_angstrom": {"Hf136": 1.945, "Hf220": 1.952, "Hf217": 2.759}, "bond_angles_degrees": [90.6, 128.5, 140.7], "iao_charge": -0.72, "iao_charge_in_the_clean_stack": -0.74}, {"atom": "Hf215", "bonds_angstrom": {"O233": 2.001, "O221": 2.013, "O151": 2.024, "O161": 2.062, "O158": 2.233}, "iao_charge": 1.61, "iao_charge_in_the_clean_stack": 1.61}], "new_bonds_angstrom": {"Si90–O109": 1.67, "Si98–O144": 1.64, "Si98–S238": 2.13, "Si103–S238": 2.18, "O128–Hf217": 2.76, "Hf138–S238": 2.67, "Hf141–O144": 2.01, "Hf171–O214": 2.42}, "broken_bonds_angstrom": {"Si90–Si98": 2.95, "O109–Hf138": 4.24, "O109–Hf141": 3.65, "O128–Hf215": 2.94, "Hf136–O214": 3.56, "O144–Hf171": 4.06, "O144–Hf182": 4.99, "Hf163–O214": 3.94, "Hf166–O177": 3.16}, "largest_move_of_a_host_atom_angstrom": {"within 5 Å": 2.72, "beyond": 0.36}, "included_correction_for_periodic_images_eV": 0.1}, {"charge": "+1", "net_spin_moment_mu_B": 1, "atoms": [{"atom": "S238", "bonds_angstrom": {"Si103": 2.135, "Si98": 2.186, "Hf138": 3.054}, "bond_angles_degrees": [74.7, 94.9, 113.6], "iao_charge": -0.39}, {"atom": "Si92", "bonds_angstrom": {"Si84": 2.332, "Si100": 2.337, "Si87": 2.346}, "bond_angles_degrees": [95.8, 109.4, 124.1], "iao_charge": -0.06, "iao_charge_in_the_clean_stack": -0.1}, {"atom": "Si103", "bonds_angstrom": {"O114": 1.632, "O177": 1.668, "S238": 2.135, "Si93": 2.45}, "bond_angles_degrees": [95.4, 103.4, 104.8, 108.8, 118.0, 124.0], "iao_charge": 1.13, "iao_charge_in_the_clean_stack": 1.05}, {"atom": "O109", "bonds_angstrom": {"Si98": 1.625, "Hf141": 1.962}, "bond_angles_degrees": [161.4], "iao_charge": -0.84}, {"atom": "Hf138", "bonds_angstrom": {"O144": 2.017, "O200": 2.024, "O214": 2.141, "O177": 2.207, "O226": 2.212, "O189": 2.263, "S238": 3.054}, "iao_charge": 1.52, "iao_charge_in_the_clean_stack": 1.54}, {"atom": "Hf166", "bonds_angstrom": {"O139": 2.041, "O219": 2.057, "O132": 2.063, "O226": 2.093, "O178": 2.137, "O229": 2.166}, "iao_charge": 1.55, "iao_charge_in_the_clean_stack": 1.59}, {"atom": "O177", "bonds_angstrom": {"Si103": 1.668, "Hf138": 2.207, "Hf163": 2.364}, "bond_angles_degrees": [96.0, 99.8, 112.4], "iao_charge": -0.87, "iao_charge_in_the_clean_stack": -0.79}], "new_bonds_angstrom": {"Si98–S238": 2.19, "Si103–O177": 1.67, "Si103–S238": 2.14, "Hf138–S238": 3.05}, "broken_bonds_angstrom": {"Si92–Si103": 3.82, "O109–Hf138": 3.21, "Hf166–O177": 3.59}, "largest_move_of_a_host_atom_angstrom": {"within 5 Å": 1.12, "beyond": 0.5}, "hirshfeld_spins": {"Si92": 0.51}, "hyperfine_couplings_MHz": [{"atom": "Si92", "isotope": "Si-29", "isotropic": -304.3, "principal_values": [-432.9, -241.9, -238.0]}, {"atom": "Si76", "isotope": "Si-29", "isotropic": -33.4, "principal_values": [-45.4, -27.9, -26.9]}, {"atom": "Si87", "isotope": "Si-29", "isotropic": -18.2, "principal_values": [-27.9, -14.6, -12.1]}, {"atom": "S238", "isotope": "S-33", "isotropic": 16.6, "principal_values": [13.3, 13.6, 23.0]}], "localised_orbitals": [{"eV": 1.3, "spin": "down", "filling": 0.0, "share_on_the_near_atoms": 0.54, "largest_shares": {"Si92": 0.37, "Si87": 0.06}}], "included_correction_for_periodic_images_eV": 0.03}, {"charge": "0", "net_spin_moment_mu_B": 0, "atoms": [{"atom": "S238", "bonds_angstrom": {"Si98": 2.157, "Si103": 2.167, "Hf138": 2.744}, "bond_angles_degrees": [108.9, 116.1, 123.0], "iao_charge": -0.4}, {"atom": "O109", "bonds_angstrom": {"Si98": 1.613, "Hf141": 1.963}, "bond_angles_degrees": [166.8], "iao_charge": -0.84}, {"atom": "Hf138", "bonds_angstrom": {"O177": 2.037, "O200": 2.04, "O144": 2.057, "O226": 2.167, "O214": 2.193, "O189": 2.293, "S238": 2.744}, "iao_charge": 1.44, "iao_charge_in_the_clean_stack": 1.54}], "new_bonds_angstrom": {"Si98–S238": 2.16, "Si103–S238": 2.17, "Hf138–S238": 2.74}, "broken_bonds_angstrom": {"O109–Hf138": 3.47}, "largest_move_of_a_host_atom_angstrom": {"within 5 Å": 0.67, "beyond": 0.13}, "included_correction_for_periodic_images_eV": 0.0, "near_atoms_angstrom": {"S238": [0.0, 0.0, 0.0], "Si98": [-1.05, -1.46, -1.19], "Si103": [1.63, 1.2, -0.77], "Hf138": [0.33, -0.99, 2.54], "O114": [2.18, 1.65, 0.72], "O109": [-1.71, -2.26, 0.04], "O144": [-1.16, 0.4, 2.79], "Si92": [0.28, 2.58, -2.25], "Si89": [-2.47, -0.11, -2.46], "O177": [2.35, -1.16, 2.31], "O214": [1.18, 0.89, 3.29], "Si93": [2.93, -2.26], "Si90": [0.29, -2.93, -2.39], "O226": [0.67, -3.09, 2.13], "Si99": [-3.35, 1.64, -1.14], "O110": [-3.71, 1.19, 0.36], "Si100": [-1.69, 3.39, -1.2], "O189": [-1.53, -2.16, 3.2], "Hf141": [-2.7, -2.83, 1.65], "O200": [0.43, -1.32, 4.55]}}], "higher_forms_with_the_passivant": {"charge +2": {"r²SCAN": [{"eV_higher": 0.33, "net_spin_moment_mu_B": 0, "new_bonds_angstrom": {"Si92–S238": 2.24, "Si93–S238": 2.24, "Si98–O177": 1.63, "Si103–O115": 1.75, "Si103–S238": 2.3, "O128–Hf217": 2.6, "O131–Hf215": 2.69, "Hf135–O191": 2.53}, "broken_bonds_angstrom": {"Si92–Si103": 4.03, "Si93–Si103": 3.1, "O109–Hf138": 3.69, "O128–Hf215": 2.94, "Hf136–O214": 3.7, "Hf148–O162": 2.95, "Hf148–O189": 3.01, "Hf163–O177": 4.68, "Hf166–O177": 4.81, "Hf182–O214": 4.44}}, {"eV_higher": 1.0, "net_spin_moment_mu_B": 0, "new_bonds_angstrom": {"Si98–O144": 1.66, "Si98–S238": 2.15, "Si103–S238": 2.23, "Hf138–S238": 2.86, "Hf141–O144": 2.34, "Hf146–O203": 2.7}, "broken_bonds_angstrom": {"Si90–Si98": 3.41, "O109–Hf138": 3.73, "O144–Hf171": 3.65, "O144–Hf182": 4.24}}, {"eV_higher": 1.3, "net_spin_moment_mu_B": 0, "new_bonds_angstrom": {"Si84–Si100": 2.31, "Si91–Si92": 2.4, "Si92–H111": 1.47, "Si98–S238": 2.27, "Si100–S238": 2.2, "Si103–O177": 1.63, "Si103–S238": 2.23}, "broken_bonds_angstrom": {"Si84–Si92": 3.71, "Si91–Si100": 3.5, "Si92–Si103": 4.74, "Si100–H111": 3.14, "Hf163–O177": 2.95, "Hf166–O177": 3.78}}, {"eV_higher": 1.35, "net_spin_moment_mu_B": 0, "new_bonds_angstrom": {"Si92–S238": 2.35, "Si93–O177": 1.65, "Si98–S238": 2.28, "Si103–Hf138": 3.05, "Si103–O177": 1.65, "Si103–S238": 2.22, "Hf135–O191": 2.53, "Hf166–O173": 2.8}, "broken_bonds_angstrom": {"Si92–Si103": 3.89, "Si93–Si103": 3.07, "Hf138–O177": 4.61, "Hf163–O177": 4.16, "Hf166–O177": 6.07}}]}, "charge +1": {"r²SCAN": [{"eV_higher": 0.53, "net_spin_moment_mu_B": 1, "new_bonds_angstrom": {"Si92–S238": 2.18, "Si103–O177": 1.63, "Si103–S238": 2.13}, "broken_bonds_angstrom": {"Si92–Si103": 3.68, "Hf163–O177": 3.2, "Hf166–O177": 3.95}}, {"eV_higher": 0.91, "net_spin_moment_mu_B": 1, "new_bonds_angstrom": {"Si98–O144": 1.68, "Si98–S238": 2.16, "Si103–S238": 2.21, "Hf138–S238": 2.75, "Hf141–O144": 2.29}, "broken_bonds_angstrom": {"Si90–Si98": 3.13, "O109–Hf138": 3.72, "O144–Hf171": 3.68, "O144–Hf182": 4.31}}]}, "charge 0": {"r²SCAN": [{"eV_higher": 0.71, "net_spin_moment_mu_B": 0, "new_bonds_angstrom": {"Si98–S238": 2.2, "Si103–O177": 1.7, "Si103–S238": 2.14, "Hf138–S238": 2.8, "Hf166–O173": 2.82}, "broken_bonds_angstrom": {"Si92–Si103": 3.47, "O109–Hf138": 3.44, "Hf166–O177": 3.56}}, {"eV_higher": 1.22, "net_spin_moment_mu_B": 0, "new_bonds_angstrom": {"Si93–O114": 1.64, "Si98–S238": 2.17, "Si103–Hf154": 2.96, "Si103–S238": 2.22, "Hf138–S238": 2.69}, "broken_bonds_angstrom": {"Si93–Si103": 3.16, "O109–Hf138": 3.4, "O114–Hf154": 3.99, "O114–Hf163": 4.06}}]}}, "run_times": ["r²SCAN relaxation in our DFT code, 20 runs (236 to 237 atoms): 120 to 673 s each on 16 vCPUs (AMD EPYC, AMD EPYC 9755, Intel Xeon, Intel Xeon 6975P-C).", "search of the defect's forms with the learned potential PET-MAD, 4 runs (236 to 237 atoms): 339 to 538 s each on 16 vCPUs (AMD EPYC).", "r²SCAN single point with a search for lower states in our DFT code, 4 runs (236 to 237 atoms): 243 to 941 s each on 16 vCPUs (AMD EPYC, Intel Xeon).", "r²SCAN rough single points on the proposed forms in our DFT code, 8 runs (236 to 237 atoms): 31 to 277 s each on 16 vCPUs (AMD EPYC, AMD EPYC 9755, Intel Xeon).", "relaxations with a learned potential, and not DFT, 12 runs (236 to 237 atoms): 5 to 13 s each on one shared H100.", "HSE06 relaxation in our DFT code, 3 runs (236 to 237 atoms): 712 to 3,114 s each on 16 vCPUs (AMD EPYC, AMD EPYC 9755, Intel Xeon).", "HSE06 single point with a search for lower states in our DFT code, 4 runs (236 to 237 atoms): 1,194 to 4,140 s each on 32 vCPUs (AMD EPYC, AMD EPYC 9755).", "HSE06 relaxation in our DFT code (236 atoms): 1,188 s on 32 vCPUs (AMD EPYC 9755).", "r²SCAN relaxation in our DFT code, 22 runs (237 atoms): 13 to 27 s each on one H100.", "r²SCAN single point with a search for lower states in our DFT code, 4 runs (237 atoms): 16 to 25 s each on one H100.", "HSE06 relaxation in our DFT code, 3 runs (237 atoms): 20 to 41 s each on one H100.", "HSE06 single point with a search for lower states in our DFT code, 3 runs (237 atoms): 56 to 65 s each on one H100.", "HISS single point with a search for lower states in our DFT code, 6 runs (236 to 237 atoms): 70 to 99 s each on one H100.", "HISS single point with a search for lower states in our DFT code (237 atoms): 1,365 s on 32 vCPUs (AMD EPYC).", "TASK single point with a search for lower states in our DFT code, 6 runs (236 to 237 atoms): 17 to 27 s each on one H100.", "TASK single point with a search for lower states in our DFT code (237 atoms): 240 s on 16 vCPUs (AMD EPYC)."]}